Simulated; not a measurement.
{"formula": "K2Li14Zr3O14", "space_group": "Immm", "property": "band gap", "method": {"name": "HSE06, without phonons or spin–orbit coupling, but for the values that name the coupling", "program": "dft"}, "notes": ["Coordinates of k are in the reciprocal axes of the conventional cell."], "values": {"band_gap_eV": 6.13, "gap_type": "indirect", "valence_top_at": "zone-boundary point k = (0, 0, 1)", "conduction_bottom_at": "Γ", "least_direct_gap_eV": 6.16, "least_direct_gap_at": "Γ", "band_gap_with_spin_orbit_eV": 6.13}, "structure": {"cell": {"a": 7.25, "b": 7.773, "c": 12.468}, "sites": [["K", "4e", 0.2623, 0, 0], ["Li", "4g", 0, 0.3458, 0], ["Li", "8l", 0, 0.3581, 0.2706], ["Li", "16o", 0.2274, 0.3411, 0.1354], ["Zr", "2c", 0.5, 0.5, 0], ["Zr", "4i", 0, 0, 0.2277], ["O", "4f", 0.2121, 0.5, 0], ["O", "8l", 0, 0.1799, 0.3721], ["O", "8l", 0, 0.2093, 0.129], ["O", "8m", 0.2863, 0, 0.2453]], "relaxed_in": "r²SCAN", "starting_structure": "a measured one from the Crystallography Open Database"}, "ground_state": {"method": "r²SCAN", "program": "dft", "energy_above_hull_meV_per_atom": 0, "band_gap_eV": 5.2, "magnetic_order": "none"}, "notes_on_the_results": {"notes": ["Spin–orbit coupling doesn't change the gap in r²SCAN on this structure, and so is taken not to change HSE06's."], "on_the_method": {"known_error": "In our tests on 19 crystals other than halides to which it gave over 6 eV, HSE06 missed the measured gap, mostly an edge of absorption, by 0.65 eV on average, and was usually too narrow."}}, "run_times": {"this_property": ["HSE06 single point with band energies (33 atoms, 16 k-points, bands at 6 k-points): 29 s on 16 vCPUs (AMD EPYC).", "r²SCAN+SOC single point with band energies (33 atoms, 32 k-points, with a search for the band edges over many further k-points): 41 s on 16 vCPUs (AMD EPYC).", "Together these used 19 vCPU-minutes.", "Of these, the runs added for a study of the band edges with spin–orbit coupling (methods run: r²SCAN+SOC) used 11 vCPU-minutes.", "A calculation may also rest on runs that weren't added for it."]}}